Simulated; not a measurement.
{"formula": "Cr2As3", "space_group": "C2/m", "property": "relaxed structure and formation energy", "method": {"name": "r²SCAN", "program": "dft", "known_error": "On magnetic metals in our tests, it missed measured formation enthalpies by 0.08 eV per atom and volumes by 2% on average. Its competing phases and elements may have used any of our builds. Put on one zero, their energies agreed within 0.13 meV per atom in nine of ten, but about one magnetic run in fifty ended in another state."}, "notes": ["The hull is built from a list of measured and predicted phases of these elements, in the same method. Most of those were relaxed by a learned potential and then loosely by DFT, which in a few left the potential's cell as it was.", "In our tests the cohesive energies of 22 transition metals missed by 0.4 eV per atom on average, and a compound carries its elements' errors in proportion.", "The states at the Fermi level are averaged over about 0.1 eV.", "A label such as Cr1 counts that element's sites, in the structure's order.", "Our list of phases has no other structure of this formula, so none was compared.", "r²SCAN puts the magnetic metals Cr, Fe and Co too low in energy beside many of their compounds, so one that has been made can seem unstable, most of all where that element is among its competing phases. In our tests, the formation energies of CoSb, Co₂P, Zr₂Co, HfCo₂, FeGe, FeSi and Cr₃Si lay about 0.1 to 0.2 eV per atom above measured ones, but those of Pt's alloys with Cr or Fe (CrPt₃, FePt, FePt₃ and Fe₃Pt) lay about as far below.", "r²SCAN can give a metal moments that are too large, or that the real one lacks, and can choose the wrong order.", "r²SCAN's large moments on Cr made several metals' volumes over 5% too large in our tests."], "structure": {"cell": {"a": 12.465, "b": 3.616, "c": 9.098, "beta": 122.69}, "sites": [["Cr", "4i", 0.1327, 0, 0.3523], ["Cr", "4i", 0.2466, 0, 0.1384], ["As", "4i", 0.1029, 0, 0.8218], ["As", "4i", 0.3741, 0, 0.4634], ["As", "4i", 0.3947, 0, 0.8641]], "relaxed_in": "r²SCAN", "before_relaxation": {"source": "a guess, made by putting other elements into another crystal's structure, and relaxing or resizing it with learned potentials", "space_group": "C2/m", "cell": {"a": 13.089, "b": 3.364, "c": 9.621, "beta": 123.69}, "sites": [["Cr", "4i", 0.1243, 0, 0.3449], ["Cr", "4i", 0.2479, 0, 0.143], ["As", "4i", 0.106, 0, 0.8341], ["As", "4i", 0.3535, 0, 0.4505], ["As", "4i", 0.3975, 0, 0.8676]]}}, "values": {"formation_energy_eV_per_atom": -0.231, "energy_above_hull_meV_per_atom": 96, "cohesive_energy_eV_per_atom": 3.35, "band_gap_eV": 0.0, "states_at_fermi_level_per_eV_per_atom": 0.23, "unenhanced_sommerfeld_coefficient_mJ_per_K2_per_mol_of_atoms": 0.53, "density_g_per_cm3": 6.33, "volume_Å3_per_atom": 17.25, "magnetic_order": "antiferromagnetic", "kind_of_order_is_decided_in_this_method": true, "net_moment_μB_per_formula_unit": 0.0, "dimensions_of_bonding": 3, "is_polar": false, "nearest_neighbours_Å": {"Cr–As": 2.44, "As–As": 2.45}, "neighbours": {"Cr1": "6 As at 2.47 to 2.61 Å and 1 Cr at 2.96 Å [CrAs₆ octahedron, angles 84 to 101°]", "Cr2": "6 As (1 at 2.44, 3 at 2.49 and 2 at 2.52 Å) and 1 Cr at 2.96 Å [CrAs₆ octahedron, angles 83 to 101°]", "As1": "4 Cr (1 at 2.44, 1 at 2.47 and 2 at 2.49 Å)", "As2": "4 Cr (1 at 2.49, 2 at 2.50 and 1 at 2.61 Å) and 1 As at 2.83 Å", "As3": "1 As at 2.45 Å and 4 Cr (2 at 2.52 and 2 at 2.56 Å)"}, "lowest_mixture_of_other_formulas": [{"formula": "CrAs2", "space_group": "Pnnm", "share_of_atoms": 0.6, "formation_energy_eV_per_atom": -0.276, "structure_is_by_analogy": true}, {"formula": "CrAs", "space_group": "P6_3/mmc", "share_of_atoms": 0.4, "formation_energy_eV_per_atom": -0.404, "structure_is_from": "the Materials Project"}], "energy_above_that_mixture_meV_per_atom": 96}, "notes_on_the_results": {"notes": ["DFT reaches this structure both by itself and after a learned potential has taken the relaxation's first steps. No distortion of lower symmetry was looked for, except any that an order of spins or orbitals brings, so the crystal may be unstable against one.", "Through its 6 As, each Cr shares a face with 1 Cr, edges with 4 Cr, and corners with 7 Cr (Cr–As–Cr 124 to 134°).", "The formation energy is relative to antiferromagnetic bcc Cr and black As (not its usual form).", "Its electrons could fill whole bands, but these overlap the next by at least 1.39 eV."]}, "run_times": {"relaxation_and_ground_state": ["The learned potential PET-OMat, first guess at the structure, which DFT may not use (10 atoms): 7 s on 4 vCPUs (Intel Xeon).", "r²SCAN single point, 3 runs (10 atoms): from 13 s (54 k-points, spin-polarised) to 21 s (81 k-points, spin-polarised) on 4 vCPUs (AMD EPYC), summing to 49 s.", "r²SCAN single point, 38 runs (spin-polarised): from 7 s (10 atoms, 288 k-points, light settings) to 50 s (20 atoms, 300 k-points) on 16 vCPUs (AMD EPYC), summing to 11 min.", "r²SCAN relaxation, 7 runs (spin-polarised): from 13 s (10 atoms, 240 k-points, 2 steps) to 76 s (20 atoms, 120 k-points, 9 steps) on 16 vCPUs (AMD EPYC), summing to 5.4 min.", "r²SCAN single point with band energies (20 atoms, 300 k-points, bands at 236 k-points, spin-polarised): 92 s on 16 vCPUs (AMD EPYC).", "Together these used 4.8 vCPU-hours."]}}